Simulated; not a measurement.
{"formula": "Fe3Ga", "space_group": "Pm-3m", "property": "pair of antisites", "of": {"defect": "Fe and Ga on each other's sites", "charge": 0}, "method": {"name": "r²SCAN supercell, relaxed in a fixed cell", "program": "dft", "known_error": "It wasn't checked against measurement; in seven tests a larger cell changed it by up to 0.34 eV, and may change it by more where the two atoms aren't neighbours or leave their sites."}, "notes": ["Two nearby atoms of unlike elements, from among Fe and Ga, were exchanged in a ferromagnetic supercell of 64 atoms that repeats every 10.3 Å, and all atoms were relaxed in the fixed cell.", "The remaining notes are on the crystal's structure and ground state.", "r²SCAN can give a metal moments that are too large, or that the real one lacks, and can choose the wrong order."], "caution": "The crystal's structure or ground state is in some doubt; see the notes after the results.", "structure": {"cell": {"a": 3.642}, "sites": [["Fe", "3c", 0, 0.5, 0.5], ["Ga", "1a", 0, 0, 0]], "relaxed_in": "r²SCAN", "starting_structure": "a measured one from the Crystallography Open Database"}, "values": {"energy_to_exchange_two_nearby_atoms_eV": 1.33}, "ground_state": {"method": "r²SCAN", "program": "dft", "energy_above_hull_meV_per_atom": 0, "magnetic_order": "ferromagnetic"}, "notes_on_the_results": {"notes": ["The pair is Fe–Ga (2.57 Å), whose exchange takes 1.33 eV.", "The mean distance to the atoms that were nearest to each site goes from 2.57 to 2.59 Å with Ga on Fe's site (9 Fe and 3 Ga) and from 2.57 to 2.57 Å with Fe on Ga's site (1 Ga and 11 Fe).", "The exchanged atoms' moments: Fe +2.9 μB, against +2.6 on its own site. Each is counted in a sphere whose size follows the atom's shortest bond, so part of a change can come from that. It changes the crystal's net moment by +1.48 μB.", "A learned potential (PET-OMat) gave DFT its first guess, and found no other low minimum by pushing the atoms around this pair, leaving aside any in which it goes back.", "The remaining notes are on the crystal's structure and ground state.", "Only estimates put some other structures of this formula higher, so one may still be lower. They rest partly on a stored DFT result in the DFT code's r²SCAN, and partly on a structure that a learned potential relaxed, and DFT didn't."]}, "run_times": {"this_property": ["The learned potential PET-OMat, relaxations of a supercell with an antisite pair (64 atoms, 1 defect position): 32 s on 16 vCPUs (AMD EPYC).", "r²SCAN relaxation in a fixed cell, 2 runs (64 atoms, 3×3×3 k-mesh, spin-polarised, 4 steps): 1.9 to 2.5 min each on 16 vCPUs (AMD EPYC).", "r²SCAN single point, 2 runs (64 atoms, spin-polarised): 2.4 min (3×3×3 k-mesh) and 8.2 min (6×6×6 k-mesh) on 16 vCPUs (AMD EPYC).", "r²SCAN single point, 2 runs (4 atoms, spin-polarised): 5 s (432 k-points) and 12 s (3,456 k-points) on 4 vCPUs (AMD EPYC).", "Together these used 4.1 vCPU-hours.", "Its runs, timed or not, include those on the perfect crystal."]}}